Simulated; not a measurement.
{"formula": "Cu2ZnGeSe4", "space_group": "I-42m", "property": "shifts of the vibrations at Γ with pressure", "method": {"name": "harmonic modes at Γ, from force constants by perturbation theory in r²SCAN, in cells with 1% less and more volume, with the shape and atoms relaxed", "program": "The DFT code, with our own scripts for the modes and their slopes", "known_error": "In our tests on 14 insulators without moments, half of 62 measured slopes, all under 10 cm⁻¹ per GPa, were met within 0.4, and nine in ten within 1.1."}, "notes": ["A Grüneisen parameter is −d ln ν/d ln V, and a slope is that times the frequency over the bulk modulus, both at zero pressure and 0 K.", "In our tests, two codes' Grüneisen parameters differed by up to 0.15 for lines above 170 cm⁻¹, and mostly by up to 0.4 for those from 90 to 150, and none under 90 was compared. For a line near 90 cm⁻¹ that pressure softens fast, they were −5.9 and −4.4.", "Polar modes are taken at their transverse frequencies.", "The k-points can move a metal's low modes far: in our tests a denser mesh raised one by half in one metal, and made a large imaginary one real in another.", "The remaining notes are on the crystal's structure and ground state.", "Another structure of this formula, one from our own calculations in space group I-4, lies 5 meV per atom below the crystal.", "r²SCAN puts Cu's and Ag's filled d levels too high, so such a compound's gap is typically 0.6 to 1.1 eV too narrow, and can close."], "values": {"highest_mode_slope_cm-1_per_GPa": 4.9, "highest_mode_gruneisen_parameter": 1.26, "least_gruneisen_parameter_of_modes_from_50_cm-1": -1.5, "modes": [{"frequency_cm-1": 63, "symmetry": "E", "allowed_in": "Raman and infrared", "gruneisen_parameter": -1.5, "slope_cm-1_per_GPa": -1.4, "kinetic_energy_and_motion": "Se 38%, Cu 33%, Zn 23%"}, {"frequency_cm-1": 72, "symmetry": "B1", "allowed_in": "Raman", "gruneisen_parameter": 0.3, "slope_cm-1_per_GPa": 0.3, "kinetic_energy_and_motion": "Cu 73%, Se 27%"}, {"frequency_cm-1": 92, "symmetry": "B2", "allowed_in": "Raman and infrared", "gruneisen_parameter": 0.0, "slope_cm-1_per_GPa": 0.0, "kinetic_energy_and_motion": "Zn 44%, Se 33%, Ge 23%"}, {"frequency_cm-1": 94, "symmetry": "E", "allowed_in": "Raman and infrared", "gruneisen_parameter": 0.1, "slope_cm-1_per_GPa": 0.1, "kinetic_energy_and_motion": "Cu 44%, Se 37%"}, {"frequency_cm-1": 157, "symmetry": "B2", "allowed_in": "Raman and infrared", "gruneisen_parameter": 2.2, "slope_cm-1_per_GPa": 5.2, "kinetic_energy_and_motion": "Cu 77%, Se 16%; stretches Cu–Se"}, {"frequency_cm-1": 159, "symmetry": "E", "allowed_in": "Raman and infrared", "gruneisen_parameter": 2.0, "slope_cm-1_per_GPa": 4.6, "kinetic_energy_and_motion": "Cu 48%, Zn 32%; stretches Cu–Se"}, {"frequency_cm-1": 179, "symmetry": "A1", "allowed_in": "Raman", "gruneisen_parameter": 1.45, "slope_cm-1_per_GPa": 3.8, "kinetic_energy_and_motion": "Se 100%"}, {"frequency_cm-1": 181, "symmetry": "A2", "allowed_in": "neither Raman nor infrared", "gruneisen_parameter": 1.65, "slope_cm-1_per_GPa": 4.4, "kinetic_energy_and_motion": "Se 100%; stretches Cu–Se"}, {"frequency_cm-1": 191, "symmetry": "E", "allowed_in": "Raman and infrared", "gruneisen_parameter": 2.34, "slope_cm-1_per_GPa": 6.6, "kinetic_energy_and_motion": "Se 54%, Cu 37%; stretches Cu–Se"}, {"frequency_cm-1": 193, "symmetry": "A1", "allowed_in": "Raman", "gruneisen_parameter": 1.54, "slope_cm-1_per_GPa": 4.4, "kinetic_energy_and_motion": "Se 100%"}, {"frequency_cm-1": 198, "symmetry": "E", "allowed_in": "Raman and infrared", "gruneisen_parameter": 2.41, "slope_cm-1_per_GPa": 7.0, "kinetic_energy_and_motion": "Se 62%, Zn 21%, Cu 17%; stretches Cu–Se"}, {"frequency_cm-1": 215, "symmetry": "B2", "allowed_in": "Raman and infrared", "gruneisen_parameter": 1.88, "slope_cm-1_per_GPa": 5.9, "kinetic_energy_and_motion": "Se 63%, Zn 37%"}, {"frequency_cm-1": 217, "symmetry": "B1", "allowed_in": "Raman", "gruneisen_parameter": 2.05, "slope_cm-1_per_GPa": 6.6, "kinetic_energy_and_motion": "Se 73%, Cu 27%; stretches Cu–Se"}, {"frequency_cm-1": 245, "symmetry": "E", "allowed_in": "Raman and infrared", "gruneisen_parameter": 1.45, "slope_cm-1_per_GPa": 5.2, "kinetic_energy_and_motion": "Ge 58%, Se 41%; stretches Ge–Se"}, {"frequency_cm-1": 264, "symmetry": "B2", "allowed_in": "Raman and infrared", "gruneisen_parameter": 1.26, "slope_cm-1_per_GPa": 4.9, "kinetic_energy_and_motion": "Ge 61%, Se 34%; stretches Ge–Se"}], "bulk_modulus_GPa": 68, "percent_change_of_axes_for_1_percent_of_volume": {"a": 0.34, "c": 0.33}}, "structure": {"cell": {"a": 5.58, "c": 11.187}, "sites": [["Cu", "4d", 0, 0.5, 0.25], ["Zn", "2a", 0, 0, 0], ["Ge", "2b", 0, 0, 0.5], ["Se", "8i", 0.2451, 0.2451, 0.3709]], "relaxed_in": "r²SCAN", "starting_structure": "a calculated one from the Materials Project"}, "ground_state": {"method": "r²SCAN", "program": "dft", "energy_above_hull_meV_per_atom": 8, "magnetic_order": "none"}, "notes_on_the_results": {"notes": ["A separate calculation of its harmonic spectrum, by frozen waves, found no imaginary mode at its own wavevectors."]}, "run_times": {"this_property": ["r²SCAN relaxation in a fixed cell, 5 runs (8 atoms, 600 k-points): from 11 s (1 step) to 21 s (3 steps) on 16 vCPUs (AMD EPYC), summing to 82 s.", "r²SCAN DFPT Γ-point phonons with their ground state, 3 runs (8 atoms, 600 k-points): 21 to 24 min each on 16 vCPUs (AMD EPYC), summing to 67 min.", "Together these used 18 vCPU-hours."]}}